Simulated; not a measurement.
{"formula": "RuO2", "space_group": "P4_2/mnm", "property": "the optical frequencies, with the atoms that move in each", "method": {"name": "lattice dynamics at Γ, starting from the crystal as relaxed in SCAN", "program": "VASP 6.6.1", "run_in": "SCAN", "as_run": ["VASP calculated the vibrations at Γ from displacements in SCAN, for the relaxed crystal, in its magnetic order."], "in_general": "The harmonic frequencies at the zone centre of the primitive cell are calculated in the ground state's own method and magnetic order, for a metal or an insulator. They leave out the longitudinal shift, anharmonicity and the rest of the zone, so they can't show that a crystal is stable. Against 15 or more crystals' measurements, r²SCAN's and HSE06's highest frequency was typically 2 or 3% off, more if soft. Our DFT code gives the force constants, or VASP the forces on displaced atoms, from which our own scripts take them. The scripts impose the crystal's symmetry and the acoustic sum rule, and find the modes.", "caveats": ["The ground state's runs didn't search the filling of the open d or f shell, so a state of lower energy, perhaps with a gap, may have been missed."]}, "notes": ["VASP calculated the vibrations at Γ from displacements in SCAN, for the relaxed crystal, in its magnetic order."], "structure": {"cell": {"a": 4.497, "c": 3.105}, "sites": [["Ru", "2a", 0, 0, 0], ["O", "4f", 0.3038, 0.3038, 0]], "relaxed_in": "SCAN", "starting_structure": "a measured one from the Crystallography Open Database"}, "values": {"lowest_optical_vibration_at_Γ_in_cm⁻¹": 174, "highest_vibration_at_Γ_without_the_longitudinal_shift_in_cm⁻¹": 721}, "notes_on_the_results": {"notes": ["Optical vibrations at Γ in cm⁻¹, each with the element that has the largest share of its kinetic energy: 174 (100% O), 180 (93% Ru), 301 (×2, 99% Ru), 399 (×2, 86% O), 415 (100% O), 492 (76% O), 527 (×2, 100% O), 569 (93% O), 647 (×2, 89% O), 669 (100% O), 721 (100% O).", "Each element's frequency in cm⁻¹, if one of its atoms moved in every primitive cell, all in step, with the other atoms held, as a root mean square over sites and directions: Ru 267 and O 519. That leaves out the forces between an atom and its own copies, the nearest 3.1 Å away, so an atom that moved alone could be far faster. The root mean square of all the frequencies at Γ, with the three acoustic ones as zero, is 451 cm⁻¹."]}, "run_times": {"this_calculation": ["VASP, SCAN forces in one displaced cell for Γ phonons, 8 runs (6 atoms, 1,408 k-points, spin-polarised): 3.8 to 13 min each on 16 vCPUs, summing to 59 min."]}}